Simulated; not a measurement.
{"formula": "SrCuTeO5", "space_group": "C2/c", "property": "refractive index and optical absorption", "method": {"name": "r²SCAN by independent particles, moved to HSE06's gap, without excitons, local fields, phonons or spin–orbit coupling", "program": "dft", "known_error": "We have no test on magnets, and in our tests on 54 other crystals with direct gaps over 1.2 eV, it missed the refractive index measured below the gap by 3% on average."}, "notes": ["The onsets share the error of HSE06's gap. In our tests on nine magnetic oxides of copper, HSE06's gap was always wider than the measured one, by 1.4 eV on average.", "The remaining notes are on the crystal's structure and ground state.", "r²SCAN can choose the wrong magnetic order, or give one to a crystal that really has none."], "caution": "Some of these results are doubtful; see the notes after them.", "values": {"refractive_index_at_long_wavelengths": 1.95, "electronic_permittivity": 3.8, "refractive_index_at_589_nm": 2.02, "refractive_index_at_589_nm_by_polarisation": {"at 5° from a": 1.95, "nearly perpendicular to the ab plane": 2.0, "along b": 2.11}, "birefringence_at_long_wavelengths": 0.127, "birefringence_at_589_nm": 0.161, "abbe_number": 14, "onset_of_direct_absorption_at_1_per_μm_eV": 3.26, "onset_above_band_gap_eV": 0.1, "onset_of_direct_absorption_at_10_per_μm_eV": 3.38, "direct_absorption_at_589_nm_per_μm": 0, "efficiency_of_an_ideal_solar_cell_0.5_μm_thick_by_direct_absorption_percent": 2.4}, "structure": {"cell": {"a": 6.322, "b": 9.508, "c": 7.354, "beta": 108.95}, "sites": [["Sr", "4e", 0, 0.3339, 0.25], ["Cu", "4e", 0, 0.6801, 0.25], ["Te", "4a", 0, 0, 0], ["O", "4e", 0, 0.0691, 0.25], ["O", "8f", 0.0773, 0.1905, 0.5818], ["O", "8f", 0.1882, 0.4559, 0.9381]], "relaxed_in": "r²SCAN", "starting_structure": "a calculated one from the Alexandria database"}, "ground_state": {"method": "r²SCAN", "program": "dft", "energy_above_hull_meV_per_atom": 55, "magnetic_order": "antiferromagnetic"}, "notes_on_the_results": {"notes": ["Every transition is moved up by 2.29 eV, which makes the least direct gap 3.25 eV, as in HSE06. The band gap in HSE06 is 3.17 eV, and without phonons nothing is absorbed between the two.", "The transition across r²SCAN's least direct gap is forbidden or nearly so: its Kane energy 2|p|²/m is under 0.01 eV. No transition at that point up to 3.0 eV higher has a mean Kane energy of 1 eV.", "Some polarisation reaches 1 per μm at 3.25 eV, and at 3.35 eV all of them do, a spread of 0.10 eV. The first polarisation lies along b and the last nearly perpendicular to the bc plane, 90° apart.", "Up to 10 eV, the mean ε₂, smoothed by 0.1 eV, has peaks of 2.4 at 3.5 eV, 2.5 at 3.8 eV and 2.3 at 6.0 eV.", "Sunlight (AM1.5G) offers 1.2 mA/cm² above the band gap of 3.17 eV, of which a film 500 nm thick on a mirror, with no reflection at its front, absorbs 0.9 by direct transitions. With only the radiative loss of a perfect absorber with that gap, a film's efficiency would be 2.4%. That is as uncertain as the absorption near the edge.", "The shift exceeds the gap that it corrects, so the strength of the absorption near the edge is uncertain. Where that absorption is strong, the index is uncertain too, even at long wavelengths. In a magnet one shift for all transitions is crude, and those within an ion's own shell, which colour many such crystals, are missing. If p, d or f levels of Te form a band edge, spin–orbit coupling mixes them, which can brighten a weak or forbidden transition, though not one that parity forbids, and can shrink the spread between polarisations.", "The remaining notes are on the crystal's structure and ground state.", "Without a U, the gap in r²SCAN of a compound with moments on an open d shell can be several times too narrow."]}, "run_times": {"this_property": ["HSE06 single point with band energies (32 atoms, 24 k-points, bands at 6 k-points, spin-polarised): 1.7 min on 16 vCPUs (AMD EPYC).", "r²SCAN single point with independent-particle optics (32 atoms, 96 k-points, 262 bands, k·p interpolation between the k-points, spin-polarised): 2.5 min on 16 vCPUs (AMD EPYC).", "r²SCAN single point with independent-particle optics (32 atoms, 96 k-points, 1 k-point for the optics, 61 empty bands, spin-polarised): 69 s on 16 vCPUs (AMD EPYC).", "Together these used 85 vCPU-minutes."]}}